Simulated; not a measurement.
{"formula": "Na3AgCl4", "space_group": "I4/mmm", "property": "Bader charges", "method": {"name": "r²SCAN, with Bader's analysis of the density", "program": "our DFT code", "known_error": "In our tests on over 100 crystals, our DFT code's and VASP's mean charges of an element differed by 0.01 e in the median, and by about 0.3 e at most, in perchlorates, where our DFT code's match a calculation with all the electrons."}, "notes": ["A Bader charge is not an oxidation state: in a salt it's usually smaller, and in an alloy it also counts how the atoms share the space.", "Our own script averages the atoms' charges, and gives any maximum of the density on a bond between two like atoms of a non-metal or metalloid to those atoms.", "The remaining notes are on the crystal's structure and ground state.", "r²SCAN puts Cu's and Ag's filled d levels too high, so such a compound's gap is typically 1 to 2 eV too narrow, and can close."], "values": {"mean_charges_e": {"Na": 0.88, "Ag": 0.6, "Cl": -0.81}, "mean_basin_volumes_Å3": {"Na": 9.1, "Ag": 20.0, "Cl": 31.9}}, "structure": {"cell": {"a": 5.588, "c": 11.186}, "sites": [["Na", "2a", 0, 0, 0], ["Na", "4d", 0, 0.5, 0.25], ["Ag", "2b", 0, 0, 0.5], ["Cl", "4c", 0, 0.5, 0], ["Cl", "4e", 0, 0, 0.2509]], "relaxed_in": "r²SCAN", "starting_structure": "a calculated one from the Alexandria database"}, "ground_state": {"method": "r²SCAN", "program": "our DFT code", "energy_above_hull_meV_per_atom": 1, "magnetic_order": "none"}, "run_times": {"this_property": ["Our DFT code, r²SCAN single point with Bader charges (8 atoms, 245 k-points): 13 s on 4 vCPUs (Intel Xeon)."]}}